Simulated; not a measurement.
{"formula": "Cs2NaCdAs2", "space_group": "Ibam", "property": "magnetic ground state among collinear orders", "method": {"name": "r²SCAN+rVV10", "program": "dft", "known_error": "On metals with no moment on V to Ni or in an f shell in our tests, it told rightly whether a magnet has a net moment or is an antiferromagnet in 4 of 7, gave moments to 7 of 18 that have no magnetic order, and made weak magnets' moments several times too large. Its competing phases and elements may have used any of our builds. Put on one zero, their energies agreed within 0.13 meV per atom in nine of ten, but about one magnetic run in fifty ended in another state."}, "notes": ["The moments are spins alone, and a site's is that within a sphere whose radius is about 0.4 of its atom's shortest bond."], "caution": "Some of these results are doubtful; see the notes after them.", "values": {"magnetic_order": "ferromagnetic", "kind_of_order_is_decided_in_this_method": false, "net_moment_μB_per_formula_unit": 0.77, "magnetisation_T": 0.046, "site_moments_μB": {"As": 0.2}, "spin_polarisation_at_fermi_level_percent": -34, "list_of_orders": [{"order": "parallel spins", "energy_meV_per_magnetic_atom": 0}, {"order": "spins opposed in all of the As–As pairs at 6.26 Å", "energy_meV_per_magnetic_atom": 1.4}, {"order": "no moments", "energy_meV_per_magnetic_atom": 12.7}]}, "structure": {"cell": {"a": 6.974, "b": 16.37, "c": 6.866}, "sites": [["Cs", "8j", 0.2381, 0.1748, 0], ["Na", "4a", 0, 0, 0.25], ["Cd", "4b", 0.5, 0, 0.25], ["As", "8j", 0.2219, 0.4093, 0]], "relaxed_in": "r²SCAN+rVV10", "starting_structure": "a calculated one from the Alexandria database"}, "ground_state": {"method": "r²SCAN+rVV10", "program": "dft", "energy_above_hull_meV_per_atom": 56}, "notes_on_the_results": {"notes": ["By their coarse meshes of k-points, the list's energies can be several meV off.", "The polarisation is averaged over about 0.1 eV, and is negative since it favours the minority spin.", "The magnetic order is undecided, since the lowest states are too close to rank with confidence. One of them has opposed spins and no net moment, and the values are for another. DFT often gives a metal weak moments that the real one lacks, so this one's may not be real.", "This is the lowest state found from 13 collinear starts. The list's distances and energies, per As, are from rougher runs with fewer k-points, on the structure relaxed from parallel spins. With the full k-points, and relaxed only where that promised a gain, the best other state lies 0.5 meV per As higher.", "It isn't a half-metal: the majority spin has a gap of 1.46 eV, but the Fermi level lies 0.23 eV below it."]}}